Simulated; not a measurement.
{"formula": "BaTi6O13", "space_group": "P-1", "property": "infrared spectrum", "method": {"name": "r²SCAN, from the harmonic vibrations at Γ and the Born charges", "program": "dft", "known_error": "In our tests of r²SCAN on 200 measured infrared and Raman lines of 41 crystals, half of the frequencies were within 1.6% and nine in ten within 7%, soft ones worst, but no intensity was compared with a measurement."}, "notes": ["By symmetry, the optical modes are 60Ag, seen in Raman spectra alone; and 57Au, seen in infrared spectra alone.", "The lines are at their harmonic, transverse frequencies. Stability away from Γ wasn't calculated. Only some are described one by one, mostly the strongest. Intensities are areas, averaged over directions and for a mole of the formula as it's written. A relative one has the largest as 100, and is null where symmetry forbids the line. Only the main shares of the kinetic energy are given. A line with no motion named may still stretch bonds.", "The remaining notes are on the crystal's structure and ground state.", "In a wide-gap oxide of Ti, V, Nb, Ta, Mo or W, the gap in r²SCAN is typically 0 to 15% below the measured edge of absorption, by our tests."], "caution": "Some of these results are doubtful; see the notes after them.", "structure": {"cell": {"a": 7.481, "b": 7.538, "c": 9.893, "alpha": 72.44, "beta": 74.54, "gamma": 60.99}, "sites": [["Ba", "2i", 0.1756, 0.0313, 0.1307], ["Ti", "2i", 0.092, 0.1554, 0.503], ["Ti", "2i", 0.1812, 0.3716, 0.7517], ["Ti", "2i", 0.255, 0.5079, 0.2793], ["Ti", "2i", 0.2907, 0.5411, 0.981], ["Ti", "2i", 0.3691, 0.7247, 0.5029], ["Ti", "2i", 0.4218, 0.9165, 0.7682], ["O", "2i", 0.0472, 0.4147, 0.3743], ["O", "2i", 0.0628, 0.6754, 0.1405], ["O", "2i", 0.1017, 0.8739, 0.5995], ["O", "2i", 0.1301, 0.5421, 0.8721], ["O", "2i", 0.1909, 0.7116, 0.3767], ["O", "2i", 0.2236, 0.1513, 0.6397], ["O", "2i", 0.2406, 0.8288, 0.8905], ["O", "2i", 0.3317, 0.9899, 0.3875], ["O", "2i", 0.3442, 0.2924, 0.1395], ["O", "2i", 0.3734, 0.1309, 0.853], ["O", "2i", 0.3817, 0.4457, 0.6092], ["O", "2i", 0.4446, 0.5827, 0.117], ["O", "2i", 0.4827, 0.2763, 0.3665]], "relaxed_in": "r²SCAN", "starting_structure": "a measured one from the Crystallography Open Database"}, "values": {"infrared_active_lines": 57, "strongest_line_cm-1": 216, "its_intensity_km_per_mol": 2295, "total_intensity_km_per_mol": 36390, "highest_polar_longitudinal_frequency_cm-1": 864, "lines": [{"frequency_cm-1": 75, "symmetry": "Ag", "relative_intensity": null, "raman_active": true, "kinetic_energy": "Ba 95%"}, {"frequency_cm-1": 194, "symmetry": "Au", "relative_intensity": 66, "raman_active": false, "kinetic_energy": "Ti 73%, O 26%"}, {"frequency_cm-1": 206, "symmetry": "Au", "relative_intensity": 59, "raman_active": false, "kinetic_energy": "O 62%, Ti 37%"}, {"frequency_cm-1": 216, "symmetry": "Au", "relative_intensity": 100, "raman_active": false, "kinetic_energy": "Ti 57%, O 43%"}, {"frequency_cm-1": 224, "symmetry": "Au", "relative_intensity": 69, "raman_active": false, "kinetic_energy": "O 56%, Ti 44%"}, {"frequency_cm-1": 229, "symmetry": "Au", "relative_intensity": 94, "raman_active": false, "kinetic_energy": "Ti 51%, O 49%"}, {"frequency_cm-1": 246, "symmetry": "Au", "relative_intensity": 85, "raman_active": false, "kinetic_energy": "O 69%, Ti 30%"}, {"frequency_cm-1": 341, "symmetry": "Au", "relative_intensity": 87, "raman_active": false, "kinetic_energy": "O 83%, Ti 16%"}, {"frequency_cm-1": 477, "symmetry": "Au", "relative_intensity": 60, "raman_active": false, "kinetic_energy": "O 78%, Ti 21%", "motion": "stretches Ti–O"}, {"frequency_cm-1": 848, "symmetry": "Au", "relative_intensity": 5, "raman_active": false, "kinetic_energy": "O 86%", "motion": "stretches Ti–O"}], "all_absorbing_lines_cm-1": [78, 81, 101, 112, 140, 155, 159, 173, 185, 194, 206, 216, 224, 229, 246, 262, 267, 270, 278, 281, 292, 312, 318, 319, 333, 334, 341, 348, 359, 378, 379, 389, 397, 403, 424, 429, 441, 443, 469, 477, 485, 492, 498, 521, 525, 536, 563, 568, 581, 588, 607, 694, 710, 728, 754, 756, 848], "their_relative_intensities": [3, 2, 4, 5, 49, 10, 32, 32, 12, 66, 59, 100, 69, 94, 85, 53, 32, 44, 39, 13, 5, 10, 10, 36, 24, 19, 87, 35, 24, 13, 11, 33, 20, 24, 4, 24, 25, 39, 9, 60, 7, 39, 7, 15, 38, 8, 7, 5, 8, 27, 24, 11, 32, 5, 24, 10, 5]}, "ground_state": {"method": "r²SCAN", "program": "dft", "energy_above_hull_meV_per_atom": 1, "magnetic_order": "none"}, "notes_on_the_results": {"notes": ["The second strongest line, at 229 cm⁻¹, is 94% as strong as the strongest, so a small error could make them change places.", "The Born charges, as means over directions and each element's atoms, are 3.00 for Ba, 5.65 for Ti and −2.84 for O."]}, "run_times": {"this_property": ["r²SCAN DFPT Γ-point phonons, permittivity and Born charges with their ground state (40 atoms, 3×3×3 k-mesh, 4×4×4 k-mesh for the field's response in a reduced basis): 67 min on 16 vCPUs (AMD EPYC)."]}}